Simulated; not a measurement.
{"series": "Core levels after adsorption of water and the alcohols, ROH, on bare RuAl(110)", "what_changes": "the group R", "about": "These values are gathered from the members' own records, and the series may have further members that aren't given here. A pair of members is compared in the methods that have both. The methods disagree on it if two put it in opposite orders, each by more than any stated margin, and it's otherwise too close to tell if one is within that margin. Signs are counted likewise. A percentage is null where the mean size is within the margin. Agreement between methods doesn't show that they're right.", "quantities": [{"quantity": "O 1s binding energy from the Fermi level, in eV", "methods_and_checks": ["Plane-wave PAW DFT in VASP 6.6.1, as the difference of total energies with and without a core hole, corrected on a surface for the hole's periodic images. Each functional takes the same structure, which r²SCAN+rVV10 in our DFT code relaxed, mostly from a learned potential's proposal. Each element's binding energies are tied to one measured line, so the functionals' agreement on their size shows little, and it's their changes between members that test them. The runs have a frozen core, and on our test molecules r²SCAN's 2p shifts of Al, Si, P and S were on average 6 to 7% larger than all-electron PySCF's, by up to 0.6 eV, and some metals' were off by as large a share or more. A small shift whose initial- and final-state parts nearly cancel can be off by a larger one. A member with unlike atoms of an element gives the sort that its note names. Unless the quantity names an element, that atom can be of another element from one member to the next, as the one that binds comes first. Outside metals each face has its own zero, its vacuum level, so a change of binding energy between faces includes that of their potentials, and spectra wouldn't show it as it stands. Members can differ in their site and coverage, and their own records have the known errors."], "members": [{"member": "H2O", "note": "1s of O in H2O, bonded to 2 H, and to Ru of the surface; its sort is unchecked against measurements", "r²SCAN": 533.57, "RPBE": 533.46, "PBEsol": 533.46}, {"member": "MeOH", "note": "1s of O in MeOH, bonded to H and C, and to Ru of the surface; its sort is unchecked against measurements", "r²SCAN": 533.38, "RPBE": 533.33, "PBEsol": 533.38}, {"member": "iPrOH", "note": "1s of O in iPrOH, bonded to H and C, and to Ru of the surface; its sort is unchecked against measurements", "r²SCAN": 533.1, "RPBE": 533.08, "PBEsol": 533.13}, {"member": "phenol", "note": "1s of O in phenol, bonded to H and C, and to Ru of the surface; its sort is unchecked against measurements", "r²SCAN": 533.48, "RPBE": 533.4, "PBEsol": 533.47}], "agreement": {"margin": 0.1, "all methods": {"on_each_member's_sign": {"agree": 4, "disagree": 0}, "on_each_pair's_order": {"agree": 3, "disagree": 0, "too_close_to_tell": 3}}, "RPBE against r²SCAN": {"on_each_member's_sign": {"agree": 4, "disagree": 0}, "on_each_pair's_order": {"agree": 4, "disagree": 0, "too_close_to_tell": 2}, "mean_difference": -0.065, "mean_absolute_difference_as_percent_of_the_mean_size": 0.0, "mean_absolute_difference_in_changes_between_members_as_percent_of_their_mean_size": 19.9}, "PBEsol against r²SCAN": {"on_each_member's_sign": {"agree": 4, "disagree": 0}, "on_each_pair's_order": {"agree": 3, "disagree": 0, "too_close_to_tell": 3}, "mean_difference": -0.0225, "mean_absolute_difference_as_percent_of_the_mean_size": 0.0, "mean_absolute_difference_in_changes_between_members_as_percent_of_their_mean_size": 28.5}}}, {"quantity": "shift of the named atom's line from the free molecule's, in eV", "methods_and_checks": ["Plane-wave PAW DFT in VASP 6.6.1, as the difference of total energies with and without a core hole, corrected on a surface for the hole's periodic images. Each functional takes the same structure, which r²SCAN+rVV10 in our DFT code relaxed, mostly from a learned potential's proposal. Each element's binding energies are tied to one measured line, so the functionals' agreement on their size shows little, and it's their changes between members that test them. The runs have a frozen core, and on our test molecules r²SCAN's 2p shifts of Al, Si, P and S were on average 6 to 7% larger than all-electron PySCF's, by up to 0.6 eV, and some metals' were off by as large a share or more. A small shift whose initial- and final-state parts nearly cancel can be off by a larger one. A member with unlike atoms of an element gives the sort that its note names. Unless the quantity names an element, that atom can be of another element from one member to the next, as the one that binds comes first. Outside metals each face has its own zero, its vacuum level, so a change of binding energy between faces includes that of their potentials, and spectra wouldn't show it as it stands. Members can differ in their site and coverage, and their own records have the known errors."], "members": [{"member": "H2O", "note": "1s of O in H2O, bonded to 2 H, and to Ru of the surface; counted from free H2O's O bonded to 2 H; its sort is unchecked against measurements", "r²SCAN": -1.58, "RPBE": -1.86, "PBEsol": -1.64}, {"member": "MeOH", "note": "1s of O in MeOH, bonded to H and C, and to Ru of the surface; counted from free MeOH's O bonded to H and C; its sort is unchecked against measurements", "r²SCAN": -0.98, "RPBE": -1.17, "PBEsol": -1.0}, {"member": "iPrOH", "note": "1s of O in iPrOH, bonded to H and C, and to Ru of the surface; counted from free iPrOH's O bonded to H and C; its sort is unchecked against measurements", "r²SCAN": -0.65, "RPBE": -0.8, "PBEsol": -0.63}, {"member": "phenol", "note": "1s of O in phenol, bonded to H and C, and to Ru of the surface; counted from free phenol's O bonded to H and C; its sort is unchecked against measurements", "r²SCAN": -1.11, "RPBE": -1.27, "PBEsol": -1.12}], "agreement": {"margin": 0.1, "all methods": {"on_each_member's_sign": {"agree": 4, "disagree": 0}, "on_each_pair's_order": {"agree": 5, "disagree": 0, "too_close_to_tell": 1}}, "RPBE against r²SCAN": {"on_each_member's_sign": {"agree": 4, "disagree": 0}, "on_each_pair's_order": {"agree": 5, "disagree": 0, "too_close_to_tell": 1}, "mean_difference": -0.195, "mean_absolute_difference_as_percent_of_the_mean_size": 18.1, "mean_absolute_difference_in_changes_between_members_as_percent_of_their_mean_size": 14.4}, "PBEsol against r²SCAN": {"on_each_member's_sign": {"agree": 4, "disagree": 0}, "on_each_pair's_order": {"agree": 6, "disagree": 0}, "mean_difference": -0.0175, "mean_absolute_difference_as_percent_of_the_mean_size": 2.5, "mean_absolute_difference_in_changes_between_members_as_percent_of_their_mean_size": 8.6}}}, {"quantity": "shift from the substrate's own line, of a surface atom that the species has changed, in eV", "methods_and_checks": ["Plane-wave PAW DFT in VASP 6.6.1, as the difference of total energies with and without a core hole, corrected on a surface for the hole's periodic images. Each functional takes the same structure, which r²SCAN+rVV10 in our DFT code relaxed, mostly from a learned potential's proposal. Each element's binding energies are tied to one measured line, so the functionals' agreement on their size shows little, and it's their changes between members that test them. The runs have a frozen core, and on our test molecules r²SCAN's 2p shifts of Al, Si, P and S were on average 6 to 7% larger than all-electron PySCF's, by up to 0.6 eV, and some metals' were off by as large a share or more. A small shift whose initial- and final-state parts nearly cancel can be off by a larger one. A member with unlike atoms of an element gives the sort that its note names. Unless the quantity names an element, that atom can be of another element from one member to the next, as the one that binds comes first. Outside metals each face has its own zero, its vacuum level, so a change of binding energy between faces includes that of their potentials, and spectra wouldn't show it as it stands. Members can differ in their site and coverage, and their own records have the known errors."], "members": [{"member": "H2O", "note": "3d5/2 of surface Ru bonded to 6 Al and 4 Ru, and to O of the species; its sort is unchecked against measurements", "r²SCAN": 0.11, "RPBE": 0.09, "PBEsol": 0.11}, {"member": "MeOH", "note": "3d5/2 of surface Ru bonded to 6 Al and 4 Ru, and to O of the species; its sort is unchecked against measurements", "r²SCAN": 0.15, "RPBE": 0.12, "PBEsol": 0.15}, {"member": "iPrOH", "note": "3d5/2 of surface Ru bonded to 6 Al and 4 Ru, and to O of the species; its sort is unchecked against measurements", "r²SCAN": 0.13, "RPBE": 0.1, "PBEsol": 0.13}, {"member": "phenol", "note": "3d5/2 of surface Ru bonded to 6 Al and 4 Ru, and to 2 C of the species; its sort is unchecked against measurements", "r²SCAN": 0.22, "RPBE": 0.21, "PBEsol": 0.21}], "agreement": {"margin": 0.1, "all methods": {"on_each_member's_sign": {"agree": 2, "disagree": 0, "too_close_to_tell": 2}, "on_each_pair's_order": {"agree": 0, "disagree": 0, "too_close_to_tell": 6}}, "RPBE against r²SCAN": {"on_each_member's_sign": {"agree": 2, "disagree": 0, "too_close_to_tell": 2}, "on_each_pair's_order": {"agree": 1, "disagree": 0, "too_close_to_tell": 5}, "mean_difference": -0.0225, "mean_absolute_difference_as_percent_of_the_mean_size": 14.8, "mean_absolute_difference_in_changes_between_members_as_percent_of_their_mean_size": null}, "PBEsol against r²SCAN": {"on_each_member's_sign": {"agree": 4, "disagree": 0}, "on_each_pair's_order": {"agree": 0, "disagree": 0, "too_close_to_tell": 6}, "mean_difference": -0.0025, "mean_absolute_difference_as_percent_of_the_mean_size": 1.6, "mean_absolute_difference_in_changes_between_members_as_percent_of_their_mean_size": null}}}, {"quantity": "C 1s binding energy from the Fermi level, in eV", "methods_and_checks": ["Plane-wave PAW DFT in VASP 6.6.1, as the difference of total energies with and without a core hole, corrected on a surface for the hole's periodic images. Each functional takes the same structure, which r²SCAN+rVV10 in our DFT code relaxed, mostly from a learned potential's proposal. Each element's binding energies are tied to one measured line, so the functionals' agreement on their size shows little, and it's their changes between members that test them. The runs have a frozen core, and on our test molecules r²SCAN's 2p shifts of Al, Si, P and S were on average 6 to 7% larger than all-electron PySCF's, by up to 0.6 eV, and some metals' were off by as large a share or more. A small shift whose initial- and final-state parts nearly cancel can be off by a larger one. A member with unlike atoms of an element gives the sort that its note names. Unless the quantity names an element, that atom can be of another element from one member to the next, as the one that binds comes first. Outside metals each face has its own zero, its vacuum level, so a change of binding energy between faces includes that of their potentials, and spectra wouldn't show it as it stands. Members can differ in their site and coverage, and their own records have the known errors."], "members": [{"member": "MeOH", "note": "1s of C in MeOH, bonded to 3 H and O; its sort is unchecked against measurements", "r²SCAN": 286.6, "RPBE": 286.52, "PBEsol": 286.44}, {"member": "iPrOH", "note": "1s of C in iPrOH, bonded to H, O and 2 C; its sort is unchecked against measurements", "r²SCAN": 286.8, "RPBE": 286.74, "PBEsol": 286.76}, {"member": "phenol", "note": "1s of C in phenol, bonded to H and 2 C, and to Al of the surface; its sort is unchecked against measurements", "r²SCAN": 284.29, "RPBE": 284.27, "PBEsol": 284.36}], "agreement": {"margin": 0.1, "all methods": {"on_each_member's_sign": {"agree": 3, "disagree": 0}, "on_each_pair's_order": {"agree": 3, "disagree": 0}}, "RPBE against r²SCAN": {"on_each_member's_sign": {"agree": 3, "disagree": 0}, "on_each_pair's_order": {"agree": 3, "disagree": 0}, "mean_difference": -0.0533, "mean_absolute_difference_as_percent_of_the_mean_size": 0.0, "mean_absolute_difference_in_changes_between_members_as_percent_of_their_mean_size": 2.4}, "PBEsol against r²SCAN": {"on_each_member's_sign": {"agree": 3, "disagree": 0}, "on_each_pair's_order": {"agree": 3, "disagree": 0}, "mean_difference": -0.0433, "mean_absolute_difference_as_percent_of_the_mean_size": 0.0, "mean_absolute_difference_in_changes_between_members_as_percent_of_their_mean_size": 9.2}}}]}